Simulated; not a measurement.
{"formula": "Zr2VMn3", "space_group": "P6_3/mmc", "property": "electric field gradients and quadrupole couplings", "method": {"name": "r²SCAN", "program": "dft", "known_error": "In our tests on 74 crystals, none a known magnet or with a U, 83 quadrupole couplings lay typically 10% from the measured ones, but small ones can be far off, and in four salts with nearly degenerate d orbitals Fe's Mössbauer splittings were mostly 1.6 to 3 times too large."}, "notes": ["The gradients are for atoms at rest. Vzz is the tensor's principal value of largest size. A coupling is the size of eQVzz/h, for the isotope's tabulated quadrupole moment Q (Stone, IAEA, INDC(NDS)-0833, 2021).", "The gradients are those of the magnetic state, whose order, uneven filling of the orbitals or slight distortion can give a site a gradient or an asymmetry that the structure's symmetry forbids. Where it makes a site's atoms differ, the largest is given. An NQR line leaves out the hyperfine field of that order, which would split it.", "The remaining notes are on the crystal's structure and ground state.", "r²SCAN can give a metal moments that are too large, or that the real one lacks, and can choose the wrong order."], "caution": "Some of these results are doubtful; see the notes after them.", "values": {"sites": {"Zr": {"Vzz_1e21_V_per_m2": -1.12, "asymmetry": 0.0, "isotope": "91Zr", "quadrupole_coupling_size_MHz": 4.76, "highest_NQR_line_MHz": 1.43}, "V": {"Vzz_1e21_V_per_m2": -0.22, "asymmetry": 0.0, "Vzz_axis": "along c", "isotope": "51V", "quadrupole_coupling_size_MHz": 0.276, "highest_NQR_line_MHz": 0.059}, "Mn": {"Vzz_1e21_V_per_m2": 3.23, "asymmetry": 0.77, "isotope": "55Mn", "quadrupole_coupling_size_MHz": 25.8, "highest_NQR_line_MHz": 7.08}}}, "structure": {"cell": {"a": 5.338, "c": 8.052}, "sites": [["Zr", "4f", "1/3", "2/3", 0.0617], ["V", "2a", 0, 0, 0], ["Mn", "6h", 0.8306, 0.6612, 0.25]], "relaxed_in": "r²SCAN", "starting_structure": "a guess, made by putting other elements into another crystal's structure, and relaxing or resizing it with learned potentials"}, "ground_state": {"method": "r²SCAN", "program": "dft", "energy_above_hull_meV_per_atom": 5, "magnetic_order": "ferrimagnetic", "kind_of_order_is_decided_in_this_method": false}, "notes_on_the_results": {"notes": ["At V, a coarser mesh of k-points changes the gradient by 6%.", "By Löwdin's projections, V's d orbitals hold 3.94 electrons, and dxy + dx²−y² − (dxz + dyz)/2 − dz² is −0.19, with z along the axis of Vzz. These counts move charge from anions to cations, so they compare only between sites with like neighbours, and to about 0.03 electron. A positive imbalance makes Vzz more positive, but uneven p orbitals, which aren't counted, often outweigh it.", "At Zr and Mn, a coarser mesh of k-points may change the gradient by up to a quarter, or by 0.04 × 10²¹ V/m² where it is small.", "The remaining notes are on the crystal's structure and ground state.", "The magnetic order is undecided, since the lowest states are too close to rank with confidence."]}, "run_times": {"this_property": ["r²SCAN single point with electric field gradients, 2 runs (12 atoms, spin-polarised): 21 s (486 k-points) and 38 s (1,152 k-points) on 16 vCPUs (AMD EPYC).", "r²SCAN single point (12 atoms, 600 k-points, spin-polarised): 35 s on 16 vCPUs (Intel Xeon).", "Together these used 25 vCPU-minutes."]}}